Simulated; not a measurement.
{"material": "amorphous Ge₃₉Ga₃₀Se₃₁", "nominal_atomic_percent": {"Ga": 30.0, "Ge": 39.0, "Se": 31.0}, "how_its_cells_were_made": "A learned potential (a NEP) cooled 6 melts of about 100 atoms (starting temperature 1200 K) at 0.7 K/ps, under 0.3 GPa, and another, PET-MAD, annealed them. VASP, in r²SCAN+rVV10 without spin, then relaxed each glass's atoms and volume at 0 K. The melts were cooled under a load, which was chosen to bring six trial glasses near their measured densities. So fast a quench leaves more disorder than a real glass has, and the composition may really crystallise or unmix.", "cell": "Number 6 of 6. One cell's values scatter about the glass's.", "atoms_in_the_cell": {"Ga": 30, "Ge": 39, "Se": 31}, "structure": {"method": "A learned potential's quench, last relaxed in r²SCAN+rVV10 by our DFT code.", "cubic_cell_side_angstrom": 13.426, "positions_angstrom": {"Ga": [[0.7, 0.04, 4.4], [1.16, 4.95, 10.87], [10.36, 11.27, 1.79], [5.48, 7.23, 6.76], [7.39, 7.5, 11.1], [7.13, 3.99, 8.71], [13.0, 8.39, 2.41], [11.31, 2.64, 0.58], [9.22, 12.26, 7.81], [5.41, 12.76, 6.11], [3.35, 10.63, 6.27], [1.23, 6.03, 4.12], [11.25, 9.67, 5.6], [9.83, 5.81, 5.07], [0.89, 1.64, 9.51], [13.37, 11.55, 7.99], [11.84, 3.85, 11.95], [5.88, 0.51, 1.29], [2.33, 2.07, 1.48], [4.17, 2.85, 11.45], [0.39, 12.38, 0.44], [8.05, 12.57, 12.04], [5.85, 10.33, 13.4], [4.13, 7.65, 1.69], [2.07, 8.04, 8.52], [5.44, 10.51, 9.64], [3.15, 4.06, 8.02], [11.5, 12.73, 11.0], [6.45, 10.29, 4.02], [9.34, 4.97, 9.09]], "Ge": [[9.81, 10.05, 9.15], [9.22, 10.65, 13.08], [7.72, 7.24, 1.63], [10.95, 3.76, 4.32], [7.62, 3.49, 2.73], [8.86, 1.17, 6.67], [3.39, 3.22, 5.81], [7.55, 11.54, 5.98], [11.15, 8.47, 7.73], [9.87, 2.43, 2.53], [8.37, 3.7, 12.39], [11.08, 2.13, 6.14], [7.66, 8.76, 13.13], [5.6, 2.16, 3.03], [3.5, 5.09, 4.32], [3.72, 8.81, 10.17], [3.56, 5.22, 12.0], [7.49, 9.2, 9.3], [0.34, 12.76, 10.03], [9.7, 7.29, 3.08], [10.67, 6.11, 7.38], [7.0, 2.86, 6.56], [4.68, 5.39, 0.76], [2.23, 9.51, 11.99], [7.69, 4.59, 4.93], [11.41, 11.89, 6.62], [5.0, 6.76, 10.76], [1.54, 7.01, 12.68], [12.55, 2.78, 8.05], [13.36, 3.94, 3.83], [1.83, 11.98, 11.88], [3.85, 3.73, 2.35], [7.14, 4.97, 0.79], [1.49, 5.68, 8.62], [10.16, 0.0, 3.1], [11.78, 0.15, 4.91], [5.2, 1.67, 5.41], [5.71, 6.05, 4.71], [5.99, 7.97, 3.22]], "Se": [[10.87, 3.12, 9.79], [0.18, 3.3, 1.5], [11.38, 6.96, 1.44], [7.87, 1.07, 0.07], [8.19, 0.09, 4.54], [5.69, 12.0, 11.58], [12.74, 6.29, 11.85], [3.24, 8.26, 6.37], [3.57, 9.81, 0.63], [12.8, 10.79, 2.09], [3.35, 1.99, 9.27], [5.16, 5.56, 8.58], [1.18, 11.51, 5.87], [0.02, 8.13, 4.75], [6.75, 11.66, 1.84], [6.57, 2.85, 10.79], [9.25, 6.0, 11.28], [9.68, 9.65, 3.73], [1.9, 13.25, 2.31], [4.27, 11.43, 4.24], [1.61, 7.09, 1.79], [13.31, 9.16, 8.77], [0.69, 2.76, 11.68], [11.67, 0.17, 13.35], [10.97, 10.24, 11.36], [3.66, 1.04, 13.04], [12.98, 5.08, 7.21], [7.52, 8.43, 7.03], [9.29, 0.04, 10.13], [1.15, 2.31, 5.41], [4.14, 11.97, 8.12]]}}, "density": {"method": "The volume that VASP's r²SCAN+rVV10 gave after the learned potential's quench.", "known_error": "It was about 4% under the measured density in 32 chalcogenide glasses and films.", "g_per_cm3": 5.06}, "thermal_conductivity": {"method": "Calculated by the harmonic theory of Allen and Feldman, in r²SCAN+rVV10 without spin, by our plane-wave PAW DFT code. That relaxed the cell's atoms again at its volume, to 0.003 eV/Å, and found its force constants by perturbation theory, at 420 eV and Γ. They were interpolated to 4×4×4 wavevectors. The long-ranged forces of the Born charges are left out in this cell, where the filled and empty levels at that k-point, which may be a defect's, lie within 0.5 eV, and the levels there are smeared by 0.05 eV. A mode's diffusivity sums its couplings to the others by the heat flux, and we gave that sum's delta function a Gaussian's standard deviation of 0.53 meV, which is four spacings of the lower half of the modes. The modes have Bose–Einstein statistics, and the structure is frozen at every temperature. Anharmonicity, the long free paths of sound waves, any electrons' heat and a film's interfaces are left out.", "known_error": "It usually reads low, and it failed its check on changes. For about 35 chalcogenide glasses and films at room temperature, it gave a median of about 0.75 of the measured value, and 0.6 to 1.15 for eight in ten. Most bulk selenides read about 0.7, as did Ge₂Sb₂Te₅, the best-measured film, while one laboratory's films and two Te-rich glasses mostly read high. It followed the changes among bulk Ge–Ga–Se glasses, but among like tellurides it did worse than assuming none. Other temperatures are unchecked, and many such glasses soften or crystallise below 600 K.", "at_300_k_w_per_m_k": 0.311, "along_x_y_and_z_at_300_k_w_per_m_k": [0.304, 0.309, 0.319], "by_temperature_w_per_m_k": {"100 K": 0.26, "150 K": 0.289, "200 K": 0.301, "250 K": 0.307, "300 K": 0.311, "400 K": 0.314, "500 K": 0.316, "600 K": 0.317}}, "run_times": ["r²SCAN+rVV10 relaxation, perturbation theory and Allen–Feldman sums in our DFT code (100 atoms): 2,573 s on 16 vCPUs (AMD EPYC)."]}